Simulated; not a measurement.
{"formula": "Li3Y3TiS8", "space_group": "R-3m", "property": "orbital make-up of the electronic states", "method": {"name": "r²SCAN, with Löwdin's projections of the states", "program": "our DFT code", "known_error": "In our tests on 61 crystals, our DFT code and VASP agreed within 0.05 eV on a centre and 1 point on a share nine times in ten, but another choice of orbitals often changes a share by 10 to 60% of itself, and typically moves a centre by 0.1 eV, or by 0.3 for an early metal's d and 0.7 for a metal's p."}, "notes": ["Our DFT code projects the states on free atoms' orbitals, made orthogonal by Löwdin's method, and our own script averages over energy, so counts and shares are approximate.", "A shell's centre is the mean energy of the middle 80% of its filled states, over all its element's atoms, and its marks are the means around their 10% and 90% points. Its count includes its share of the bonds, so a formally empty shell has one too.", "Energies are from the valence-band top, and states are counted down to −17 eV. A shell may have gaps between its marks, so its centre is a mean and needn't be a level. Weight in a distant band can pull a mark far out, and the centre too.", "The shares of the highest filled and the lowest empty state are means over any states that are degenerate with them. Those within 0.3 eV can differ, since a flatter band nearby can outweigh that state.", "The rest of the states lies in shells that aren't named, such as most elements' outer s, or in no orbital, as between the atoms. Most metals' empty p shells aren't projected on, so their neighbours' counts and shares take in part of that weight.", "The d shell of Y is wide enough to take in part of the neighbours' states, so its weight in the filled states can be too high.", "The remaining notes are on the crystal's structure and ground state.", "The gap in r²SCAN is typically 20 to 30% too narrow, by our tests."], "structure": {"cell": {"a": 7.682, "c": 18.365}, "sites": [["Li", "9d", 0.5, 0, 0.5], ["Y", "9e", 0.5, 0, 0], ["Ti", "3a", 0, 0, 0], ["S", "6c", 0, 0, 0.2491], ["S", "18h", 0.152, 0.848, 0.0783]], "relaxed_in": "r²SCAN", "starting_structure": "a calculated one from the Alexandria database"}, "values": {"filled_shells": {"Y 4d": {"electrons_per_atom": 1.8, "centre_eV": null, "lower_mark_eV": null, "upper_mark_eV": -1.2}, "Ti 3d": {"electrons_per_atom": 2.5, "centre_eV": null, "lower_mark_eV": null, "upper_mark_eV": -1.5}, "S 3p": {"electrons_per_atom": 4.8, "centre_eV": -1.95, "lower_mark_eV": -3.3, "upper_mark_eV": -0.6}}, "shares_within_0.3_eV_of_the_valence_band_top_percent": {"S 3p": 96, "Y 4d": 1, "the rest": 2}, "shares_within_0.3_eV_of_the_conduction_band_bottom_percent": {"Ti 3d": 77, "S 3p": 12, "Y 4d": 7, "the rest": 5}, "shares_of_the_highest_filled_state_percent": {"S 3p": 98, "the rest": 2}, "shares_of_the_lowest_empty_state_percent": {"Ti 3d": 64, "Y 4d": 20, "S 3p": 11, "the rest": 5}}, "ground_state": {"method": "r²SCAN", "program": "our DFT code", "energy_above_hull_meV_per_atom": 19, "magnetic_order": "none"}, "notes_on_the_results": {"notes": ["Part of Y 4d lies far down, among the s bands, which pull its lower mark down to −11.6 eV, and can pull its centre too, which comes out at −3.37 eV, so neither is given as a value.", "Part of Ti 3d lies far down, among the s bands, which pull its lower mark down to −6.6 eV, and can pull its centre too, which comes out at −2.49 eV, so neither is given as a value."]}, "run_times": {"this_property": ["Our DFT code, r²SCAN single point with density of states (15 atoms, 4×4×4 k-mesh, 9×9×9 k-mesh for the density of states): 20 s on 16 vCPUs (Intel Xeon)."]}}